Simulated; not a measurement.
{"formula": "Sr2CaAg6", "space_group": "P6/mmm", "property": "relaxed structure and formation energy", "method": {"name": "r²SCAN", "program": "dft", "known_error": "On alloys and other crystals with few anions or none in our tests, it missed measured formation enthalpies by 0.05 eV per atom and volumes by 1.5% on average. Its competing phases and elements may have used any of our builds. Put on one zero, their energies agreed within 0.13 meV per atom in nine of ten, but about one magnetic run in fifty ended in another state."}, "notes": ["A learned potential took the relaxation's first steps, and DFT finished it. No distortion of lower symmetry was looked for, except any that an order of spins or orbitals brings, so the crystal may be unstable against one.", "The hull is built from a list of measured and predicted phases of these elements, in the same method. Most of those were relaxed by a learned potential and then loosely by DFT, which in a few left the potential's cell as it was.", "In our tests the cohesive energies of 22 transition metals missed by 0.4 eV per atom on average, and a compound carries its elements' errors in proportion.", "The states at the Fermi level are averaged over about 0.1 eV.", "The formation energy is relative to fcc Sr (ferromagnetic in r²SCAN, unlike the real metal; the moments lower that metal by about 8 meV per Sr atom), fcc Ca and fcc Ag.", "Our list of phases has no other structure of this formula, so none was compared."], "structure": {"cell": {"a": 8.251, "c": 3.886}, "sites": [["Sr", "2c", "1/3", "2/3", 0], ["Ca", "1a", 0, 0, 0], ["Ag", "6k", 0.331, 0, 0.5]], "relaxed_in": "r²SCAN", "before_relaxation": {"source": "a calculated one from the Alexandria database", "space_group": "P6/mmm", "cell": {"a": 8.4, "c": 3.817}, "sites": [["Sr", "2c", "1/3", "2/3", 0], ["Ca", "1a", 0, 0, 0], ["Ag", "6k", 0.331, 0, 0.5]]}}, "values": {"formation_energy_eV_per_atom": -0.254, "energy_above_hull_meV_per_atom": 30, "cohesive_energy_eV_per_atom": 2.8, "band_gap_eV": 0.0, "states_at_fermi_level_per_eV_per_atom": 0.37, "unenhanced_sommerfeld_coefficient_mJ_per_K2_per_mol_of_atoms": 0.86, "density_g_per_cm3": 6.25, "volume_Å3_per_atom": 25.46, "magnetic_order": "none", "dimensions_of_bonding": 3, "is_polar": false, "nearest_neighbours_Å": {"Ag–Ag": 2.73, "Ca–Ag": 3.35, "Sr–Ag": 3.38}, "neighbours": {"Sr": "12 Ag at 3.38 Å and 2 Sr at 3.89 Å", "Ca": "12 Ag at 3.35 Å and 2 Ca at 3.89 Å", "Ag": "3 Ag (2 at 2.73 and 1 at 2.79 Å), 2 Ca at 3.35 Å and 4 Sr at 3.38 Å"}, "lowest_mixture_of_other_formulas": [{"formula": "SrAg2", "space_group": "Imma", "share_of_atoms": 0.667, "formation_energy_eV_per_atom": -0.287, "structure_is_from": "the Materials Project"}, {"formula": "CaAg2", "space_group": "Imma", "share_of_atoms": 0.333, "formation_energy_eV_per_atom": -0.28, "structure_is_from": "the Materials Project"}], "energy_above_that_mixture_meV_per_atom": 30}, "notes_on_the_results": {"notes": ["The relaxed crystal is itself among the listed phases, one from Alexandria.", "No lower state came from starting with parallel spins."]}, "run_times": {"relaxation_and_ground_state": ["The learned potential PET-MAD, first guess at the structure, which DFT may not use (9 atoms): 13 s on 4 vCPUs (AMD EPYC).", "r²SCAN single point, 5 runs (9 atoms): from 10 s (225 k-points, light settings) to 21 s (468 k-points) on 4 vCPUs (AMD EPYC), summing to 77 s.", "r²SCAN relaxation, 2 runs (9 atoms): 10 s (250 k-points, 5 steps) and 13 s (468 k-points, 4 steps) on 16 vCPUs (AMD EPYC).", "r²SCAN single point with band energies (9 atoms, 250 k-points, bands at 108 k-points): 11 s on 16 vCPUs (AMD EPYC).", "Together these used 15 vCPU-minutes."]}}